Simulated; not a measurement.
{"material": "amorphous Zn₄₉In₃₉Al₁₂ oxide", "nominal_atomic_percent": {"Al": 5.32, "In": 17.29, "O": 55.65, "Zn": 21.73}, "how_its_cells_were_made": "The learned potential PET-MAD-S 1.6 cooled 6 melts of about 99 atoms (starting temperature 2900 to 3400 K) at 63 to 75 K/ps, with its pressure corrected to DFT's, to 45% of their starting temperature, and then to 300 K in a few ps. VASP, in r²SCAN+rVV10 without spin, then relaxed each glass's atoms and volume at 0 K. Springs kept the hot anions from pairing. So fast a quench leaves more disorder than a real glass has, and the composition may really crystallise or unmix.", "cell": "Number 5 of 6. One cell's values scatter about the glass's.", "atoms_in_the_cell": {"Al": 5, "In": 17, "O": 54, "Zn": 21}, "structure": {"method": "A learned potential's quench, last relaxed in r²SCAN+rVV10 by our DFT code.", "cubic_cell_side_angstrom": 10.688, "positions_angstrom": {"Al": [[6.11, 2.04, 1.33], [6.77, 9.69, 0.34], [7.5, 9.07, 8.29], [8.5, 5.97, 5.45], [10.16, 8.77, 6.73]], "In": [[6.47, 7.22, 2.49], [2.38, 7.86, 7.68], [3.62, 9.07, 4.29], [6.04, 4.13, 3.44], [0.8, 6.57, 4.65], [1.57, 0.24, 6.81], [10.24, 10.43, 9.63], [9.63, 5.69, 2.16], [1.35, 5.28, 10.58], [3.88, 1.83, 4.02], [4.59, 10.14, 7.88], [7.01, 1.74, 8.93], [5.57, 7.01, 7.9], [6.52, 4.8, 0.19], [9.45, 9.23, 2.1], [1.24, 0.5, 1.68], [1.63, 8.05, 1.8]], "O": [[6.54, 0.37, 1.42], [0.84, 9.37, 8.17], [6.82, 5.73, 6.66], [5.48, 8.06, 4.21], [8.81, 7.73, 5.85], [7.33, 2.99, 2.19], [8.48, 9.21, 0.19], [7.72, 2.68, 7.16], [5.33, 5.45, 1.85], [8.89, 1.43, 9.69], [9.92, 0.52, 2.59], [0.09, 10.01, 5.59], [7.82, 0.13, 4.85], [2.64, 1.89, 5.66], [7.7, 8.84, 3.08], [10.57, 7.62, 2.91], [2.75, 3.64, 10.22], [4.09, 8.39, 8.89], [5.58, 1.18, 7.39], [5.19, 5.86, 9.62], [3.14, 9.49, 6.34], [1.46, 4.79, 5.79], [7.18, 5.8, 4.14], [2.55, 7.25, 3.73], [7.61, 7.38, 8.89], [1.81, 4.73, 2.08], [0.63, 7.36, 6.57], [2.09, 5.99, 8.66], [4.25, 4.95, 4.27], [0.75, 1.3, 10.52], [10.47, 6.52, 0.36], [5.9, 2.71, 10.42], [9.78, 5.44, 4.22], [0.43, 1.99, 7.33], [7.86, 6.24, 1.2], [4.89, 0.06, 4.18], [4.4, 3.98, 7.37], [0.2, 4.0, 9.11], [6.29, 8.88, 7.0], [9.4, 5.09, 6.85], [10.25, 2.51, 4.32], [10.0, 3.67, 1.55], [2.84, 6.76, 0.78], [0.43, 9.43, 0.72], [2.95, 0.9, 8.35], [3.97, 6.72, 6.57], [2.5, 9.78, 2.62], [6.52, 10.18, 9.34], [9.06, 9.65, 7.9], [8.07, 4.29, 9.64], [2.17, 2.06, 2.68], [5.75, 2.76, 5.0], [4.72, 2.63, 2.24], [5.73, 8.4, 0.88]], "Zn": [[8.19, 5.56, 8.25], [8.8, 7.27, 10.45], [3.71, 4.78, 8.99], [6.23, 3.86, 6.63], [0.57, 5.36, 7.53], [9.61, 3.12, 10.39], [3.41, 5.75, 2.63], [6.56, 10.46, 3.31], [9.55, 3.1, 7.61], [1.56, 2.36, 9.12], [5.35, 6.4, 5.13], [3.08, 3.2, 1.33], [0.91, 2.95, 5.66], [3.34, 4.92, 5.99], [9.75, 0.59, 4.64], [4.37, 7.48, 10.62], [6.82, 1.34, 5.85], [0.74, 3.39, 2.99], [3.85, 2.19, 7.24], [9.05, 2.29, 2.62], [7.33, 8.84, 5.2]]}}, "density": {"method": "The volume that VASP's r²SCAN+rVV10 gave after the learned potential's quench.", "known_error": "It was 4% from the measured density (root mean square) in 45 oxide glasses and dense films.", "g_per_cm3": 5.88}, "thermal_conductivity": {"method": "Calculated by the harmonic theory of Allen and Feldman, in r²SCAN+rVV10 without spin, by our plane-wave PAW DFT code. That relaxed the cell's atoms again at its volume, to 0.003 eV/Å, and found its force constants by perturbation theory, at 500 eV and Γ. They were interpolated to 4×4×4 wavevectors, with the long-ranged forces of the Born charges. A mode's diffusivity sums its couplings to the others by the heat flux, and we gave that sum's delta function a Gaussian's standard deviation of 1.1 meV, which is four spacings of the lower half of the modes. The modes have Bose–Einstein statistics, and the structure is frozen at every temperature. Anharmonicity, the long free paths of sound waves, any electrons' heat and a film's interfaces are left out.", "known_error": "It usually reads low, and it failed its check on films. For about 55 bulk oxide glasses at room temperature, it gave a median 0.8 of the measured value, and 0.65 to 1.1 for eight in ten. About a quarter of those were measured as diffusivities, which we multiplied by our own heat capacities. For 19 oxide and nitride films the median was 0.8 too, but that range was 0.5 to 1.6, and it predicted the changes between one laboratory's films no better than assuming none. In–Zn and In–Ga–Zn oxides read 0.45 to 0.75, and no oxide of Hf or Zr could be checked. Other temperatures are nearly unchecked, and the cold values can be much lower still, as Si₃N₄'s was at 100 K.", "at_300_k_w_per_m_k": 0.763, "along_x_y_and_z_at_300_k_w_per_m_k": [0.777, 0.765, 0.746], "by_temperature_w_per_m_k": {"100 K": 0.429, "150 K": 0.563, "200 K": 0.656, "250 K": 0.719, "300 K": 0.763, "400 K": 0.815, "500 K": 0.843, "600 K": 0.859}}, "dielectric_response": {"method": "Perturbation theory in r²SCAN+rVV10 by our DFT code, on a shifted 2×2×2 mesh, with the ions' part from the harmonic modes at Γ. One soft mode can dominate that part in a cell.", "known_error": "These weren't themselves checked against measurements. In 356 oxide cells both constants were a median 2% above those of a method in VASP, whose static constant erred by about 25% against measured oxides. That one was 1.6 to 1.8 times too high for five of nine films with much La or Zr, and only 0.4 to 0.6 of the four highest measured constants, those of Nb₂O₅, SrTa₂O₆, LaLuO₃ and a bismuth borate.", "electronic_dielectric_constant": 4.11, "static_dielectric_constant": 12.7, "mean_born_charges_e": {"Al": 2.79, "In": 3.17, "O": -2.07, "Zn": 2.1}}, "run_times": ["r²SCAN+rVV10 relaxation, perturbation theory with a field and Allen–Feldman sums in our DFT code (97 atoms): 602 s on 16 vCPUs (AMD EPYC)."]}